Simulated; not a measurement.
{"formula": "Ca4AlSn3", "space_group": "Pmm2", "property": "Mössbauer parameters", "of": {"nucleus": "119Sn"}, "method": {"name": "r²SCAN", "program": "dft", "known_error": "In our tests its isomer shifts missed 27 measured ones by 0.12 mm/s on average, and its splittings were typically a quarter off, and too large for tin(II)."}, "notes": ["The parameters are for atoms at rest. Velocities are for the γ ray of 23.87 keV. The splitting has the sign of eQVzz, for the excited level's tabulated quadrupole moment Q of −132 mb (Stone, IAEA, INDC(NDS)-0833, 2021). A site's number counts its element's sites in the structure's order.", "The isomer shift is against CaSnO₃ or SnO₂, from the density at the nucleus by a straight line that is fitted to the measured shifts of 27 sites. How well it ranks similar crystals hasn't been tested.", "Spin–orbit coupling is left out, which can move the gradients at and beside Sn. In our tests it moved some heavy elements' by next to nothing, and Bi's in Bi₂Se₃ by over half.", "Where the asymmetry is near 1, the signs and Vzz's axis say little."], "structure": {"cell": {"a": 4.39, "b": 4.761, "c": 11.439}, "sites": [["Ca", "1a", 0, 0, 0], ["Ca", "1b", 0, 0.5, 0.4942], ["Ca", "1c", 0.5, 0, 0.7245], ["Ca", "1d", 0.5, 0.5, 0.2276], ["Al", "1a", 0, 0, 0.2868], ["Sn", "1b", 0, 0.5, 0.7783], ["Sn", "1c", 0.5, 0, 0.4372], ["Sn", "1d", 0.5, 0.5, 0.944]], "relaxed_in": "r²SCAN", "starting_structure": "a guess, made by putting other elements into a known structure and scaling its cell"}, "values": {"sites": {"Sn1": {"isomer_shift_mm_per_s": 1.97, "quadrupole_splitting_mm_per_s": 1.49, "Vzz_1e21_V_per_m2": -17.2, "asymmetry": 0.52, "Vzz_axis": "along b"}, "Sn2": {"isomer_shift_mm_per_s": 1.83, "quadrupole_splitting_mm_per_s": 0.42, "Vzz_1e21_V_per_m2": -4.51, "asymmetry": 0.93, "Vzz_axis": "along b"}, "Sn3": {"isomer_shift_mm_per_s": 1.98, "quadrupole_splitting_mm_per_s": 1.51, "Vzz_1e21_V_per_m2": -17.4, "asymmetry": 0.54, "Vzz_axis": "along b"}}, "mean_isomer_shift_mm_per_s": 1.93}, "ground_state": {"method": "r²SCAN", "program": "dft", "energy_above_hull_meV_per_atom": 23, "magnetic_order": "none"}, "notes_on_the_results": {"notes": ["By Löwdin's projections, Sn1's valence shell holds 1.43 s and 3.18 p electrons, of which the p orbital along the axis of Vzz holds 1.28 electrons, and the two across it 0.95 each on average; Sn2's valence shell holds 1.36 s and 3.33 p electrons, of which the p orbital along the axis of Vzz holds 1.23 electrons, and the two across it 1.05 each on average; Sn3's valence shell holds 1.43 s and 3.17 p electrons, of which the p orbital along the axis of Vzz holds 1.28 electrons, and the two across it 0.95 each on average. These counts move charge from anions to cations, so they compare only between sites with like neighbours, and to about 0.03 electron. In our tests such counts followed large changes of a gradient, but not always those of about 10%. In a few test crystals an s electron was worth about +3.6 mm/s of shift, and a p electron −0.4."]}, "run_times": {"this_property": ["r²SCAN single point with electric field gradients, 2 runs (8 atoms): 13 s (1,560 k-points) and 30 s (792 k-points) on 16 vCPUs.", "r²SCAN single point (8 atoms, 384 k-points): 60 s on 4 vCPUs (Intel Xeon).", "Together these used 15 vCPU-minutes."]}}